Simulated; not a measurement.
{"formula": "BaAu3Si2", "space_group": "C2/m", "property": "Bader charges", "method": {"name": "r²SCAN, with Bader's analysis of the density", "program": "our DFT code", "known_error": "In our tests on over 100 crystals, our DFT code's and VASP's mean charges of an element differed by 0.01 e in the median, and by about 0.3 e at most, in perchlorates, where our DFT code's match a calculation with all the electrons."}, "notes": ["Sites are numbered by element in the order of the structure's list, and are given only where an element's atoms differ by 0.05 e or more.", "A Bader charge is not an oxidation state: in a salt it's usually smaller, and in an alloy it also counts how the atoms share the space.", "Our own script averages the atoms' charges, and gives any maximum of the density on a bond between two like atoms of a non-metal or metalloid to those atoms.", "Electrons between the atoms, as in an electride, count as an atom's unless the density has a maximum there.", "The values leave out spin–orbit coupling."], "structure": {"cell": {"a": 12.596, "b": 4.705, "c": 4.831, "beta": 109.4}, "sites": [["Ba", "2a", 0, 0, 0], ["Au", "2d", 0, 0.5, 0.5], ["Au", "4i", 0.246, 0, 0.669], ["Si", "4i", 0.3042, 0, 0.2072]], "relaxed_in": "r²SCAN", "starting_structure": "a calculated one from the Alexandria database"}, "values": {"mean_charges_e": {"Ba": 1.4, "Au": -0.97, "Si": 0.76}, "charges_of_unlike_sites_e": {"Au1": -1.08, "Au2": -0.92}, "mean_basin_volumes_Å3": {"Ba": 26.6, "Au": 26.9, "Si": 13.9}}, "ground_state": {"method": "r²SCAN", "program": "our DFT code", "energy_above_hull_meV_per_atom": 16, "magnetic_order": "none"}, "run_times": {"this_property": ["Our DFT code, r²SCAN single point with Bader charges (6 atoms, 750 k-points): 37 s on 4 vCPUs (AMD EPYC)."]}}